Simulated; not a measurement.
{"formula": "TlPb2NpBr8", "space_group": "P2/m", "property": "relaxed structure and formation energy", "method": {"name": "r²SCAN+U (U = 1 eV on Np)", "program": "dft", "known_error": "On 18 oxides and halides of Np and Pu in our tests, each left out of the fit of its elements' energies, it missed measured formation enthalpies by 0.04 eV per atom on average, but, partly against estimated enthalpies, it put some halides 0.05 to 0.27 too low."}, "notes": ["A learned potential took the relaxation's first steps, and DFT finished it. No distortion of lower symmetry was looked for, except any that an order of spins or orbitals brings, so the crystal may be unstable against one.", "The values with spin–orbit coupling rest on a further run, with no atom moved and the spins started along c. All the others leave it out. Without spin–orbit coupling, the formation energy of a compound of Pb or Bi is probably too low.", "The hull is built from a list of measured and predicted phases of these elements, in the same method. Most of those were relaxed by a learned potential and then loosely by DFT, which in a few left the potential's cell as it was.", "The energies of the metals with a U, and of O₂, F₂ and Cl₂, each have a shift that is fitted to measured formation enthalpies.", "In our tests on halides, partly against estimated enthalpies, the method favoured trivalent Np too much, by up to 0.25 eV per atom, which bears on the energy above the hull.", "A label such as Br1 counts that element's sites, in the structure's order.", "The formation energy is relative to hcp Tl, fcc Pb, Np's fitted energy and solid Br₂.", "Our list of phases has no other structure of this formula, so none was compared.", "The moments on neptunium are the spins alone, without the orbital moment, which opposes the spin and is usually as large or larger. The real moments on neptunium, and their order, may be quite different, or they may vanish.", "Neptunium has no stable isotope, so this crystal is radioactive.", "The formation energy isn't corrected for spin–orbit coupling.", "In our tests on NpO₂ and PuO₂, the gap in r²SCAN+U was 0.9 to 1.4 eV too narrow (against the measured gaps in McCleskey et al., J. Appl. Phys. 113, 013515, 2013).", "With spin–orbit coupling a gap in r²SCAN+U is usually too narrow, so it needn't be nearer the real one than the gap without.", "r²SCAN+U can choose the wrong magnetic order, or give one to a crystal that really has none."], "caution": "Some of these results are doubtful; see the notes after them.", "values": {"formation_energy_eV_per_atom": -1.321, "energy_above_hull_meV_per_atom": 47, "band_gap_eV": 2.56, "gap_is_direct": false, "least_direct_gap_eV": 2.61, "density_g_per_cm3": 5.39, "volume_Å3_per_atom": 38.35, "magnetic_order": "ferromagnetic", "kind_of_order_is_decided_in_this_method": false, "net_moment_μB_per_formula_unit": 4.0, "band_gap_with_spin_orbit_eV": 1.74, "dimensions_of_bonding": 3, "is_polar": false, "nearest_neighbours_Å": {"Np–Br": 2.9, "Pb–Br": 2.95, "Tl–Br": 3.25}, "neighbours": {"Tl": "6 Br (2 at 3.25 and 4 at 3.27 Å) [TlBr₆ octahedron, angles 78 to 102°]", "Pb": "6 Br (2 at 2.95, 2 at 3.05 and 2 at 3.19 Å) [PbBr₆ octahedron, angles 80 to 97°]", "Np": "6 Br (4 at 2.90 and 2 at 2.94 Å) [NpBr₆ octahedron]", "Br1": "2 Pb at 2.95 Å (100° apart) and 1 Tl at 3.25 Å", "Br2": "1 Np at 2.94 Å and 2 Pb at 3.19 Å", "Br3": "1 Np at 2.90 Å, 1 Pb at 3.05 Å and 1 Tl at 3.27 Å"}, "lowest_mixture_of_other_formulas": [{"formula": "TlPb2Br5", "space_group": "P2_1/c", "share_of_atoms": 0.667, "formation_energy_eV_per_atom": -1.065, "structure_is_from": "the Materials Project"}, {"formula": "NpBr3", "space_group": "P6_3/m", "share_of_atoms": 0.333, "formation_energy_eV_per_atom": -1.975, "structure_is_from": "the Materials Project"}], "energy_above_that_mixture_meV_per_atom": 47}, "structure": {"cell": {"a": 6.961, "b": 9.212, "c": 7.178, "beta": 90.69}, "sites": [["Tl", "1a", 0, 0, 0], ["Pb", "2l", 0.5, 0.2461, 0.5], ["Np", "1b", 0, 0.5, 0], ["Br", "2m", 0.264, 0, 0.6287], ["Br", "2n", 0.2416, 0.5, 0.6666], ["Br", "4o", 0.2521, 0.2767, 0.1497]], "relaxed_in": "r²SCAN+U (U = 1 eV on Np)", "before_relaxation": {"source": "a calculated one from the Alexandria database", "space_group": "P2/m", "cell": {"a": 6.993, "b": 9.264, "c": 7.253, "beta": 90.75}, "sites": [["Tl", "1a", 0, 0, 0], ["Pb", "2l", 0.5, 0.2473, 0.5], ["Np", "1b", 0, 0.5, 0], ["Br", "2m", 0.2677, 0, 0.6319], ["Br", "2n", 0.2434, 0.5, 0.6747], ["Br", "4o", 0.2463, 0.2792, 0.1532]]}}, "notes_on_the_results": {"notes": ["Through its 6 Br, Tl shares edges with 2 Np, and corners with 8 Pb. Through its 6 Br, Pb shares edges with 2 Pb, and corners with 4 Tl and 4 Np. Through its 6 Br, Np shares edges with 2 Tl, and corners with 8 Pb.", "The magnetic order is undecided, since the lowest states are too close to rank with confidence.", "Occupations of the f shells' natural orbitals, out of 1 for each spin, with U = 1 eV on Np: Np, majority 1.00 × 3, 0.99, 0.04 × 2, 0.01 and minority 0.04, 0.03 × 2, 0.01 × 3, 0.00. These 5f orbitals are found without spin–orbit coupling, which would mix them, so the real states are combinations of them.", "The electrons with a U may settle in several states, and this is the lowest that a search found in this cell.", "The band gap is indirect, from the zone-boundary point k = (0.5, 0.5, 0) to a point near k = (0.18, 0, −0.06). Both edges of the gap belong to the majority spin. The least direct gap within one spin lies at a point near k = (0.23, 0, −0.01). Here k is in the reciprocal axes of the conventional cell."]}, "run_times": {"relaxation_and_ground_state": ["The learned potential PET-OMat, first guess at the structure, which DFT may not use (12 atoms): 7 s on 4 vCPUs (Intel Xeon).", "r²SCAN+U single point, 13 runs (spin-polarised): from 34 s (12 atoms, 12 k-points, light settings) to 3.3 min (12 atoms, 24 k-points) on 4 vCPUs, summing to 19 min.", "r²SCAN+U single point (24 atoms, 60 k-points, spin-polarised): 7.0 min on 16 vCPUs (Intel Xeon).", "r²SCAN+U search for the lowest filling of the orbitals, 2 runs (12 atoms, 8 k-points, spin-polarised, light settings): 70 s to 1.8 min each on 4 vCPUs (Intel Xeon).", "r²SCAN+U relaxation, 4 runs (spin-polarised): from 2.7 min (12 atoms, 24 k-points, 11 steps) to 3.2 min (24 atoms, 48 k-points, 2 steps) on 16 vCPUs, summing to 12 min.", "r²SCAN+U relaxation (24 atoms, 60 k-points, spin-polarised, 2 steps): 8.3 min on 32 vCPUs (Intel Xeon).", "r²SCAN+U single point with band energies, 5 runs (12 atoms, spin-polarised): from 23 s (16 k-points, bands at 20 k-points) to 3.0 min (96 k-points, bands at 40 k-points) on 16 vCPUs, summing to 9.3 min.", "r²SCAN+U+SOC single point with band energies, 2 runs (12 atoms, 16 k-points): 4.0 min (bands at 20 k-points) and 8.7 min (with a search for the band edges over many further k-points) on 16 vCPUs (Intel Xeon).", "Together these used 17 vCPU-hours."]}}